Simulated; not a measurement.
{"formula": "LaPtZn", "space_group": "Pnma", "property": "orbital make-up of the electronic states", "method": {"name": "r²SCAN, with Löwdin's projections of the states", "program": "our DFT code", "known_error": "In our tests on 61 crystals, our DFT code and VASP agreed within 0.05 eV on a centre and 1 point on a share nine times in ten, but another choice of orbitals often changes a share by 10 to 60% of itself, and typically moves a centre by 0.1 eV, or by 0.3 for an early metal's d and 0.7 for a metal's p."}, "notes": ["Our DFT code projects the states on free atoms' orbitals, made orthogonal by Löwdin's method, and our own script averages over energy, so counts and shares are approximate.", "A shell's centre is the mean energy of the middle 80% of its filled states, over all its element's atoms, and its marks are the means around their 10% and 90% points. Its count includes its share of the bonds, so a formally empty shell has one too.", "In our tests against measurement (in arXiv:1505.05245 and arXiv:2007.11150), r²SCAN put the d states of Zn and Cd 1.6 to 3.2 eV too high.", "Energies are from the Fermi level, and states are counted down to −12 eV, or −17 for La 5d and Zn 3d. A shell may have gaps between its marks, so its centre is a mean and needn't be a level. Weight in a distant band can pull a mark far out, and the centre too.", "Densities of states are of both spins, and are converged to about 5%, except beside narrow peaks and in dips. Those at the Fermi level are averaged over about 0.1 eV, so beside a steep edge they take in its tail.", "The rest of the states lies in shells that aren't named, such as most elements' outer s, or in no orbital, as between the atoms. Most metals' empty p shells aren't projected on, so their neighbours' counts and shares take in part of that weight.", "The d shell of La is wide enough to take in part of the neighbours' states, so its weight in the filled states and at the Fermi level can be too high.", "The f shell of La is empty in the free atom, so its count is mixed in from other states, and its weight in the filled states and at the Fermi level depends much on the projection.", "These states are calculated without spin–orbit coupling, which would split Pt 5d."], "structure": {"cell": {"a": 7.199, "b": 4.356, "c": 8.205}, "sites": [["La", "4c", 0.0357, 0.25, 0.1924], ["Pt", "4c", 0.2665, 0.25, 0.8891], ["Zn", "4c", 0.1446, 0.25, 0.5669]], "relaxed_in": "r²SCAN", "starting_structure": "a calculated one from the Alexandria database"}, "values": {"filled_shells": {"La 5d": {"electrons_per_atom": 2.4, "centre_eV": -2.66, "lower_mark_eV": -5.6, "upper_mark_eV": -0.2}, "La 4f": {"electrons_per_atom": 0.2, "centre_eV": -2.14, "lower_mark_eV": -4.4, "upper_mark_eV": -0.2}, "Pt 5d": {"electrons_per_atom": 9.1, "centre_eV": -3.4, "lower_mark_eV": -4.5, "upper_mark_eV": -2.6}, "Zn 3d": {"electrons_per_atom": 10.0, "centre_eV": -7.29, "lower_mark_eV": -7.4, "upper_mark_eV": -7.1}}, "states_at_the_fermi_level_per_eV_per_atom": 0.67, "mean_states_per_eV_per_atom_in_ranges_from_the_fermi_level": {"−1.5 to 0 eV": 0.41, "−0.3 to 0 eV": 0.7, "0 to 0.3 eV": 0.59, "0 to 1.5 eV": 0.66}, "shares_at_the_fermi_level_percent": {"La 5d": 54, "Pt 5d": 8, "La 4f": 6, "the rest": 32}, "states_at_the_fermi_level_per_eV_per_atom_of_its_element": {"La 5d": 1.08, "La 4f": 0.12, "Pt 5d": 0.16, "Zn 3d": 0.008}}, "ground_state": {"method": "r²SCAN", "program": "our DFT code", "energy_above_hull_meV_per_atom": 0, "magnetic_order": "none"}, "notes_on_the_results": {"notes": ["Within 1.5 eV of the Fermi level the density of states, per eV and atom and averaged over about 0.1 eV, is highest (1.01) at +1.25 eV. Within 1.5 eV of the Fermi level it is lowest (0.25) at −0.85 eV."]}, "run_times": {"this_property": ["Our DFT code, r²SCAN single point with density of states (12 atoms, 200 k-points, 1,080-point k-mesh for the density of states): 37 s on 16 vCPUs (AMD EPYC)."]}}